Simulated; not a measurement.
{"formula": "FeAl2O4", "space_group": "P1", "property": "orbital make-up of the electronic states", "method": {"name": "r²SCAN+U (U = 2.5 eV on Fe), with Löwdin's projections of the states", "program": "our DFT code", "known_error": "In our tests on eleven compounds of Cr to Ni, VASP's U, which acts on other orbitals than our DFT code's, gave the d states 1 to 9 points more of the valence edge, in one made the lowest empty state another band's, and moved the d states' centre up by up to 0.4 eV and the anion's p down by up to 0.6 in the five where those were compared, while another choice of orbitals often changes a share by 10 to 60% of itself."}, "notes": ["Our DFT code projects the states on free atoms' orbitals, made orthogonal by Löwdin's method, and our own script averages over energy, so counts and shares are approximate.", "A shell's centre is the mean energy of the middle 80% of its filled states, over all its element's atoms, and its marks are the means around their 10% and 90% points. Its count includes its share of the bonds, so a formally empty shell has one too.", "What a shell has below the lowest energy that is counted, as in the 2s bands of N, O and F, is left out, so its count can be short.", "Energies are from the valence-band top, and states are counted down to −12 eV. A shell may have gaps between its marks, so its centre is a mean and needn't be a level. Weight in a distant band can pull a mark far out, and the centre too.", "The U lowers the filled states of the shell that it acts on and raises the empty ones, so these figures depend on its size.", "The shares of the highest filled and the lowest empty state are means over any states that are degenerate with them. Those within 0.3 eV can differ, since a flatter band nearby can outweigh that state.", "The rest of the states lies in shells that aren't named, such as most elements' outer s, or in no orbital, as between the atoms. At the lowest empty state it is so large that the named shells are a poor description. Most metals' empty p shells aren't projected on, so their neighbours' counts and shares take in part of that weight.", "The remaining notes are on the crystal's structure and ground state.", "In our tests on oxides, the gap in r²SCAN with a U missed measured ones by 0.5 eV on average, and was about as often too wide as too narrow.", "r²SCAN+U can choose the wrong magnetic order, or give one to a crystal that really has none.", "With a U, an order of the d orbitals can distort a crystal far more than it really does."], "caution": "The crystal's structure or ground state is in some doubt; see the notes after the results.", "values": {"filled_shells": {"Fe 3d": {"electrons_per_atom": 6.2, "centre_eV": -3.72, "lower_mark_eV": -6.7, "upper_mark_eV": -0.7}, "Al 3p": {"electrons_per_atom": 0.7, "centre_eV": -6.25, "lower_mark_eV": -7.8, "upper_mark_eV": -4.1}, "O 2p": {"electrons_per_atom": 5.2, "centre_eV": -5.21, "lower_mark_eV": -7.8, "upper_mark_eV": -3.0}}, "shares_within_0.3_eV_of_the_valence_band_top_percent": {"Fe 3d": 86, "O 2p": 12, "the rest": 1}, "shares_within_0.3_eV_of_the_conduction_band_bottom_percent": {"Fe 3d": 91, "O 2p": 3, "Al 3p": 1, "the rest": 5}, "shares_of_the_highest_filled_state_percent": {"Fe 3d": 80, "O 2p": 19, "the rest": 1}, "shares_of_the_lowest_empty_state_percent": {"Fe 3d": 9, "O 2p": 2, "Al 3p": 1, "the rest": 88}}, "structure": {"cell": {"a": 5.738, "b": 5.761, "c": 14.173, "alpha": 89.38, "beta": 89.8, "gamma": 60.26}, "sites": [["Fe", "1a", 0, 0, 0], ["Fe", "1a", 0.001, 0.9976, 0.7512], ["Fe", "1a", 0.3277, 0.339, 0.0809], ["Fe", "1a", 0.6615, 0.6647, 0.4165], ["Fe", "1a", 0.6655, 0.6631, 0.6617], ["Fe", "1a", 0.9966, 0.0022, 0.3777], ["Al", "1a", 0.0015, 0.4973, 0.8738], ["Al", "1a", 0.1607, 0.1625, 0.5442], ["Al", "1a", 0.1613, 0.6684, 0.5428], ["Al", "1a", 0.3279, 0.3374, 0.3297], ["Al", "1a", 0.332, 0.8359, 0.2053], ["Al", "1a", 0.3328, 0.331, 0.7081], ["Al", "1a", 0.5014, 0.497, 0.8732], ["Al", "1a", 0.5019, 0.9967, 0.8728], ["Al", "1a", 0.6643, 0.6685, 0.0388], ["Al", "1a", 0.6662, 0.1633, 0.5433], ["Al", "1a", 0.824, 0.3433, 0.2064], ["Al", "1a", 0.8253, 0.8378, 0.2057], ["O", "1a", 0.0441, 0.4732, 0.6199], ["O", "1a", 0.1585, 0.1678, 0.2818], ["O", "1a", 0.1603, 0.6715, 0.2791], ["O", "1a", 0.1863, 0.1861, 0.7975], ["O", "1a", 0.1896, 0.6209, 0.7959], ["O", "1a", 0.3075, 0.8459, 0.4761], ["O", "1a", 0.3288, 0.3356, 0.459], ["O", "1a", 0.3357, 0.3273, 0.9419], ["O", "1a", 0.3736, 0.8088, 0.9509], ["O", "1a", 0.472, 0.0455, 0.6199], ["O", "1a", 0.4734, 0.4744, 0.619], ["O", "1a", 0.5148, 0.5281, 0.1276], ["O", "1a", 0.5172, 0.9604, 0.1256], ["O", "1a", 0.6256, 0.1872, 0.7968], ["O", "1a", 0.6608, 0.17, 0.2791], ["O", "1a", 0.661, 0.6721, 0.275], ["O", "1a", 0.6695, 0.6641, 0.8053], ["O", "1a", 0.8123, 0.3735, 0.9535], ["O", "1a", 0.8163, 0.8095, 0.9513], ["O", "1a", 0.8419, 0.31, 0.476], ["O", "1a", 0.843, 0.8488, 0.4715], ["O", "1a", 0.952, 0.5278, 0.1279], ["O", "1a", 0.9939, 0.0089, 0.1439], ["O", "1a", 0.9957, 0.9927, 0.6133]], "relaxed_in": "r²SCAN+U (U = 2.5 eV on Fe)", "starting_structure": "a calculated one from the Materials Project"}, "ground_state": {"method": "r²SCAN+U", "program": "our DFT code", "energy_above_hull_meV_per_atom": 14, "magnetic_order": "ferrimagnetic"}, "notes_on_the_results": {"notes": ["The remaining notes are on the crystal's structure and ground state.", "The crystal's structure is within 0.1 Å of space group Cm.", "The crystal's relaxation began in space group P3m1 with 42 atoms in the primitive cell, and didn't keep that symmetry.", "The crystal lies 14 meV per atom above another structure of this formula, one from the Materials Project in space group I4_1/amd.", "The lowest calculated mixture of competing phases rests on the fitted energy of Fe, with which that metal's compounds are usually off by 0.1 eV for each of its atoms, and seldom by over 0.3. Alloys and other metal-rich compounds of Fe are left out in r²SCAN+U, and one of them might lower the mixture.", "Its opposed Fe moments are equal, as in an antiferromagnet, and it counts as ferrimagnetic only because no symmetry relates their sites.", "The electrons with a U may settle in several states, and this is the lowest that a search found in this cell."]}, "run_times": {"this_property": ["Our DFT code, r²SCAN+U single point with density of states (42 atoms, 75 k-points, 484-point k-mesh for the density of states, spin-polarised): 19 min on 16 vCPUs (Intel Xeon)."]}}